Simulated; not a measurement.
{"film": "amorphous In–Zn oxide (In:Zn = 5:1)", "defect": "one added H", "method": "Plane-wave PAW DFT in VASP 6.6.1, with the potentials In_d, Ga_d_GW, Zn, O and H, at 450 eV, in a periodic amorphous cell of about 72 metal atoms, made self-consistent at the one k-point (¼, ¼, ¼). Each run begins with a rough one in PBEsol, which in a charged cell gives a BRMIX warning, as it starts from neutral atoms. Every run is a single point at a structure that r²SCAN relaxed in our DFT code, in a cell that a learned potential had quenched. A defect's structure is a minimum from a search about one site. It needn't be the lowest there, nor its charge the stable one. The cell has one defect for about 100 O, and a uniform background cancels any charge. Its O are matched to the perfect film's by the least movement, which also names any vacant site, and a distance from the defect is from the nearest of that site and its H. r²SCAN and LAK are meta-GGAs, and HSE06 is a screened hybrid. A quadrupole coupling, as NMR sees it, is C_Q = eQV_zz/h, where V_zz is the largest principal value in size of the electric field gradient at the nucleus, with the atoms at rest and no spin. η is that tensor's asymmetry, from 0 to 1, and near 1 the sign of C_Q means little. Q is 2.85783 for ²H, −25.58 for ¹⁷O, 772 for ¹¹⁵In, 107 for ⁷¹Ga and 122 for ⁶⁷Zn, in mb (Pyykkö, Mol. Phys. 116, 1328, 2018), the last good to 8%. The cores are frozen, so their polarisation is left out. The atoms described are any H, any hydroxyl's O, the nearest metal to any H on metal and, where electrons are trapped, the nearby metal or pair of metals whose spheres gain most s electrons in r²SCAN. Beside an H, those must also match the metals that hold the electrons in our DFT code. If that leaves no O or no metal, the most changed one is added, which is that within 4 Å whose 1s level the defect moves most, up or down. In, Ga and Zn count as bonded to O within 2.65, 2.35 and 2.5 Å, and to H within 2.45, 2.2 and 2.25, and H to O within 1.3.", "film's_making": "The film is modelled by 7 cubic, periodic and stoichiometric cells of 174 atoms, with no surface and no hydrogen of their own. A learned potential cooled each from a melt, at 30 K/ps from 1,900 to 700 K, at no pressure. Most compositions were cooled more slowly, but those like this one then tend to crystallise. 1 more of this film's cells was dropped for beginning to crystallise. r²SCAN relaxed the cells to zero pressure, though a cube keeps a shear stress of about 1 GPa, and aged them: it put a vacancy (neutral, and +2) or a proton at each O, or a hydride beside each metal atom, relaxed, undid that and relaxed again, and kept any form that was over 0.04 eV lower with no O–O or metal–metal bond. A wider search can still find lower ones. A sputtered or ALD film isn't made so, and its structure may differ.", "known_errors": "Against PySCF's r²SCAN with all electrons in 11 small molecules, the gradients at In, Ga and Zn were on average 10 to 12% too small with the usual potentials, and 2 to 4% with semicore ones, which free the next s and p shells. With either they were about 4% too small at O, and 3% too large at H. In four cells of amorphous InGaZnO₄, semicore potentials raised In's by 10%, Ga's by 9% and Zn's by 4%. No value here is corrected for that. In five defects' cells with the usual potentials, a cutoff of 600 eV or four k-points moved an element's in r²SCAN by under 1% on average. No larger cell was tried, and no second code has repeated a film.", "lab_check": "Against seven measured couplings of Zn, Ga and O in crystalline oxides and hydroxides, r²SCAN's median miss was 20%, which misses our bar of 15%, LAK's 20% and HSE06's 18%. r²SCAN's were 20 to 26% too small at three Ga, 43% at the one Zn, and up to 17% too large at three O. With semicore potentials, which we tried afterwards, its median miss was 18%. We found none at In or H, or in a film.", "series": "Quadrupole couplings: added H atoms in amorphous In–Zn oxide (In:Zn = 5:1)", "cell": {"name": "cell 6, site 133", "atoms_with_no_defect": "In60 Zn12 O102", "side_Å": 13.24, "film's_density_g/cm³": 6.63}, "charge": "+1", "hydrogen_is": "a hydroxyl", "atoms_within_4_Å_of_the_defect_or_described_below,_by_their_numbers_in_this_cell,_xyz_in_Å": "H 174: 0.00 0.00 0.00; O 155: 0.45 0.78 0.39; O 118: 0.20 -1.79 -0.64; In 41: 1.94 0.72 -1.30; In 24: 0.38 0.11 2.52; O 73: -2.12 1.31 -0.68; O 147: 0.24 0.60 -2.53; O 134: -0.98 -1.41 2.10; Zn 63: -2.61 0.05 0.96; In 45: -0.60 2.71 -0.20; In 16: -1.72 -0.30 -2.20; O 133: -2.55 -1.37 -0.45; In 40: -1.25 -2.78 0.62; In 44: 2.04 -2.41 0.38; O 105: 2.93 -1.06 -0.99; O 145: -1.96 1.01 2.57; O 136: 2.24 -1.18 2.31; O 97: 1.15 3.36 -1.11; O 140: 3.21 1.94 0.17; O 78: 1.31 1.86 3.01; In 46: 0.51 -2.97 -2.31", "nuclei": [{"nucleus": "²H of atom 174", "is": "a hydroxyl's H", "neighbours_(and_how_many_O_each_metal_has)": "nearest O at 0.984 and 1.91 Å; its O has In at 2.23 Å (6 O), In at 2.26 Å (5 O), In at 2.28 Å (5 O)", "C_Q_MHz": {"r²SCAN": 0.241, "LAK": 0.239, "HSE06": 0.242}, "η": {"r²SCAN": 0.06, "LAK": 0.07, "HSE06": 0.06}}, {"nucleus": "¹⁷O of atom 155", "is": "a hydroxyl's O", "neighbours_(and_how_many_O_each_metal_has)": "In at 2.23 Å (6 O), In at 2.26 Å (5 O), In at 2.28 Å (5 O); H at 0.984 Å", "from_the_defect_Å": 0.98, "in_the_perfect_film": "In at 2.09 Å (5 O), In at 2.10 Å (6 O), In at 2.13 Å (5 O)", "moved_from_there_Å": 0.35, "in_the_perfect_film_in_r²SCAN": {"C_Q_MHz": 5.57, "η": 0.15}, "C_Q_MHz": {"r²SCAN": -5.11, "LAK": -5.46, "HSE06": -5.05}, "η": {"r²SCAN": 0.45, "LAK": 0.38, "HSE06": 0.49}}, {"nucleus": "¹¹⁵In of atom 45", "is": "the most changed metal within 4 Å", "neighbours": "O at 2.07, 2.08, 2.12, 2.19 and 2.28 Å; nearest metal In at 3.18 Å", "from_the_defect_Å": 2.79, "in_the_perfect_film": "O at 2.09, 2.10, 2.10, 2.16 and 2.22 Å; nearest metal In at 3.20 Å", "moved_from_there_Å": 0.06, "in_the_perfect_film_in_r²SCAN": {"C_Q_MHz": 130, "η": 0.86}, "C_Q_MHz": {"r²SCAN": 127, "LAK": 127, "HSE06": 135}, "η": {"r²SCAN": 0.96, "LAK": 0.98, "HSE06": 0.97}}], "other_atoms_within_4_Å": {"columns": "the atom (and its neighbours), its distance from the defect in Å, C_Q in MHz in the perfect film in r²SCAN, the same here in r²SCAN, LAK and HSE06, and η here in r²SCAN", "rows": ["O 118 (In3) 1.91 1.89 -1.80 -1.73 -1.85 0.82", "In 41 (5 O) 2.44 145 199 196 210 0.31", "In 24 (6 O) 2.55 332 -300 -300 -316 0.92", "O 73 (In3Zn) 2.58 3.03 3.02 2.80 3.16 0.48", "O 147 (In3) 2.61 4.75 4.84 4.40 5.18 0.13", "O 134 (In2Zn2) 2.71 3.21 3.51 3.33 -3.74 0.99", "Zn 63 (5 O) 2.78 -24.4 25.7 26.4 26.2 0.94", "In 16 (6 O) 2.81 235 167 166 174 0.51", "O 133 (In3Zn) 2.93 -1.61 -1.49 -1.33 -1.67 0.69", "In 40 (6 O) 3.11 -175 -180 -181 -189 0.45", "In 44 (6 O) 3.17 291 281 279 294 0.69", "O 105 (In3) 3.27 4.07 4.13 3.72 4.44 0.59", "O 145 (In2Zn2) 3.39 2.42 2.19 2.01 2.34 0.80", "O 136 (In4) 3.43 3.45 3.40 3.10 3.68 0.53", "O 97 (In3) 3.72 4.86 4.95 4.55 5.25 0.78", "O 140 (In4) 3.75 -2.13 1.89 -1.78 1.99 0.97", "O 78 (In3) 3.78 4.77 5.31 4.85 5.64 0.38", "In 46 (5 O) 3.80 -226 -195 -193 -208 0.83"]}, "run_times": ["r²SCAN ground state, with core levels and field gradients, in VASP, 2 runs (174 to 175 atoms): 580 to 717 s each on 16 vCPUs (AMD EPYC).", "LAK ground state, with core levels and field gradients, in VASP (175 atoms): 799 s on 16 vCPUs (AMD EPYC).", "HSE06 ground state, with core levels and field gradients, in VASP (175 atoms): 2,300 s on 16 vCPUs (AMD EPYC)."]}